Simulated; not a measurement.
{"formula": "LiCd2InSe4", "space_group": "Cm", "property": "orbital make-up of the electronic states", "method": {"name": "r²SCAN+rVV10, with Löwdin's projections of the states", "program": "our DFT code", "known_error": "In our tests on 61 crystals, our DFT code and VASP agreed within 0.05 eV on a centre and 1 point on a share nine times in ten, but another choice of orbitals often changes a share by 10 to 60% of itself, and typically moves a centre by 0.1 eV, or by 0.3 for an early metal's d and 0.7 for a metal's p."}, "notes": ["Our DFT code projects the states on free atoms' orbitals, made orthogonal by Löwdin's method, and our own script averages over energy, so counts and shares are approximate.", "A shell's centre is the mean energy of the middle 80% of its filled states, over all its element's atoms, and its marks are the means around their 10% and 90% points. Its count includes its share of the bonds, so a formally empty shell has one too.", "In our tests against measurement (in arXiv:1505.05245 and arXiv:2007.11150), r²SCAN put the d states of Zn and Cd 1.6 to 3.2 eV too high.", "Energies are from the valence-band top, and states are counted down to −17 eV. A shell may have gaps between its marks, so its centre is a mean and needn't be a level. Weight in a distant band can pull a mark far out, and the centre too.", "The shares of the highest filled and the lowest empty state are means over any states that are degenerate with them. Those within 0.3 eV can differ, since a flatter band nearby can outweigh that state.", "These states are calculated without spin–orbit coupling, which would split In 5p and Se 4p.", "The remaining notes are on the crystal's structure and ground state.", "The gap in r²SCAN+rVV10 is typically 20 to 30% too narrow, by our tests."], "caution": "Some of these results are doubtful; see the notes after them.", "structure": {"cell": {"a": 15.678, "b": 4.241, "c": 7.392, "beta": 117.95}, "sites": [["Li", "2a", 0, 0, 0], ["Cd", "2a", 0.2463, 0, 0.8887], ["Cd", "2a", 0.7476, 0, 0.4203], ["In", "2a", 0.4993, 0, 0.4689], ["Se", "2a", 0.0534, 0, 0.7123], ["Se", "2a", 0.3109, 0, 0.2962], ["Se", "2a", 0.5594, 0, 0.2035], ["Se", "2a", 0.8195, 0, 0.8141]], "relaxed_in": "r²SCAN+rVV10", "starting_structure": "a calculated one, made by putting other elements into a structure from the Materials Project or the Crystallography Open Database and relaxing it with the learned potential PET-OMat"}, "values": {"filled_shells": {"Cd 4d": {"electrons_per_atom": 10.0, "centre_eV": -7.75, "lower_mark_eV": -7.9, "upper_mark_eV": -7.5}, "In 5s": {"electrons_per_atom": 1.0, "centre_eV": -5.9, "lower_mark_eV": -12.6, "upper_mark_eV": -4.3}, "In 5p": {"electrons_per_atom": 1.6, "centre_eV": null, "lower_mark_eV": null, "upper_mark_eV": -1.7}, "Se 4p": {"electrons_per_atom": 5.0, "centre_eV": -1.9, "lower_mark_eV": -4.3, "upper_mark_eV": -0.6}}, "shares_within_0.3_eV_of_the_valence_band_top_percent": {"Se 4p": 93, "Cd 4d": 4, "the rest": 2}, "shares_within_0.3_eV_of_the_conduction_band_bottom_percent": {"In 5s": 29, "Se 4p": 26, "In 5p": 4, "the rest": 41}, "shares_of_the_highest_filled_state_percent": {"Se 4p": 94, "Cd 4d": 4, "the rest": 1}, "shares_of_the_lowest_empty_state_percent": {"In 5s": 29, "Se 4p": 19, "In 5p": 3, "the rest": 49}}, "ground_state": {"method": "r²SCAN+rVV10", "program": "our DFT code", "energy_above_hull_meV_per_atom": 17, "magnetic_order": "none"}, "notes_on_the_results": {"notes": ["Part of In 5p lies far down, among the s bands, which pull its lower mark down to −12.5 eV, and can pull its centre too, which comes out at −5.12 eV, so neither is given as a value.", "The rest of the states lies in shells that aren't named, such as most elements' outer s, or in no orbital, as between the atoms. At the conduction-band bottom it is so large that the named shells are a poor description. Most metals' empty p shells aren't projected on, so their neighbours' counts and shares take in part of that weight."]}, "run_times": {"this_property": ["Our DFT code, r²SCAN+rVV10 single point with density of states (8 atoms, 144 k-points, 1,764-point k-mesh for the density of states): 2.2 min on 16 vCPUs (Intel Xeon)."]}}